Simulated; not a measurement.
{"property": "core-level binding energies and their shifts (XPS)", "surface": "bare Co(0001)", "species": "What this step leaves on the surface.", "step": "Dissociative adsorption, on bare Co(0001): SiCl₄ dissociates at its bond to Cl", "equation": "SiCl₄ → SiCl₃* + Cl*", "notation": "A star marks what is bound to the surface.", "molecules": ["SiCl₄, silicon tetrachloride"], "structure_from": "r²SCAN+rVV10 in our DFT code relaxed it, after a search with a learned potential. In that functional the step's energy is -2.43 eV, where a negative one is downhill. That doesn't show that the step occurs, and the product may have lower forms.", "series": ["Core levels after a step on several surfaces: SiCl₄ dissociates at its bond to Cl, changing the surface", "Core levels after a step on bare Co(0001): MCl₄ dissociates at its bond to Cl, changing the central atom M", "Core levels after a step on bare Co(0001): SiL₄ dissociates at its bond to L, changing the ligand L", "Core levels after a step on bare Co(0001): a precursor of Si dissociates at its bond to Cl, changing the rest of the precursor"], "slab": "The slab was cut from the bulk crystal, with 4 atomic layers. The lowest 2 are held at the bulk's places. Here its cell has 64 Co, Si and 4 Cl in all, on 0.84 nm², which makes 1.19 of the added species per nm².", "definition": "A binding energy is the energy that takes one electron out of that atom's core shell, with the other electrons relaxed and the nuclei held, as in the main line of an X-ray photoelectron spectrum (XPS). It counts from the Fermi level. For a shift from a gas, the clean face's work function is added. A shift is this line less the other, so that a positive one is a higher binding energy. Its initial-state part is the change in the depth of the shell's Kohn–Sham level without a hole, and its final-state part is the rest, which is negative where the hole is better screened. Satellites, multiplets and vibrations are left out.", "method": "Plane-wave PAW DFT in VASP 6.6.1, in r²SCAN, RPBE and PBEsol, all on that one structure, with a cutoff of 450 eV, real-space projectors, Gaussian smearing of 0.15 eV, a shifted 3×3 mesh, and the Coulomb kernel cut off across the vacuum. The PAW files are Co, Si_GW and Cl_GW. Each energy is the difference of two self-consistent total energies, with and without the hole (ΔSCF). The hole is spherical and has no spin, and the rest of the core is frozen. The runs are spin-polarised, with a free moment. The electron goes to the Fermi level. Our own classical correction, for a charge and its mirror image with the calculated dipole, takes out the repulsion of the hole's periodic images. Charges are Bader's, from critic2, and count the hole's own. They're only a rough guide to a shift, since a hole makes its atom's basin swell, and the border between two atoms of one element moves easily. So a species' gain of Bader electrons overstates what the hole draws from the slab, most of all where its atom is bonded to the surface. A bond here is a distance within about 0.4 Å of the sum of two covalent radii.", "scale": "The calculation gives only differences, so each functional is made to match one measured line of each element, which no shift depends on: Si 2p3/2 at 107.1 eV in SiH4 gas (our estimate from the 107.3 eV that Ozaki et al., 2016 give for Si 2p, which we take for the doublet's centre); Cl 2p3/2 at 207.39 eV in HCl gas (as given by Beach, 1985); Co 2p3/2 at 778.06 eV from the Fermi level in CoTe₂ (as given by Shelke et al., 2025).", "known_errors": "Our lab check was on faces of metals, clean and with atoms or small molecules. r²SCAN missed 19 measured shifts of the substrate's own top atoms by 0.07 eV on average, or 20% of their mean size (RPBE by 0.06 eV and PBEsol by 0.06 eV), and by 0.1 at most, and had the right sign in 15 of the 15 of 0.2 eV or more. It missed 34 binding energies by 0.20 eV on average, or 0.05% (RPBE by 0.26 eV and PBEsol by 0.27 eV), and by 0.7 at most. In a change of those from one species or surface to another it missed by 0.29 eV, or 23% of the changes' mean size. That met our own marks. It had no case like this one, with such a species on this sort of substrate, so these values' errors may be larger. The scale of Co is set in a metallic crystal, and carries over to other materials less well. On such scales r²SCAN's binding energies of gases were off from measurements by -0.1 to +0.1 eV for Sn, -1.2 to -0.3 eV for Ti, -1.1 to -0.3 eV for Cr, +0.3 to +0.4 eV for Fe and +0.2 to +0.9 eV for Co (at most 0.3%), and no other element was tested. A distance between such a line and another element's has that error too, and shifts between like compounds should be surer. On the molecules by which we chose the PAW files, r²SCAN's shifts differed on average from those of all-electron PySCF, whose whole core relaxes, by 0.18 eV for Si (7%; 6 molecules; 0.11 eV in the final-state part alone), 0.09 eV for Cl (3%; 7 molecules; 0.03 eV in the final-state part alone) and 0.04 eV for Co (5%; 2 molecules; 0.17 eV in the final-state part alone). In tests on Al, Cu or Ru, a line moved by 0.02 eV on average and 0.07 at most with the holes twice as far apart, at the same coverage (6 holes, in PBEsol); by 0.01 eV on average and 0.02 at most with a finer k-mesh (6 holes, in PBEsol); by 0.04 eV on average and 0.14 at most with a cutoff of 600 eV and exact projectors (6 holes, in r²SCAN). At the top of a tall species the holes' distance moved one by 0.11 eV. No thicker slab of a metal was tested. No shift of a surface species from a free molecule was checked against measurements, and such a one also has the error of the face's vacuum level. The lines are for this coverage, and include the field of the species in the other cells. In three PBEsol tests outside metals, a quarter of the coverage moved a line by 0.14 to 0.37 eV, or 14 to 27% of the species' change to the vacuum level. A line also depends on its structure: bonds 0.02 Å shorter moved one molecule's Hf 4f by 0.22 eV.", "doubts_on_the_structure": ["Each line's atom is described by its bonds in the structure that was used."], "substrate": {"about": "Its own lines are of a hole in a supercell of 36 atoms of the bulk crystal, at the slab's calculated lattice. The scales' crystals have lattices of their own, so even a pure metal's line can differ a little from the one that sets its scale.", "binding_energy_eV": {"Co 2p3/2": {"r²SCAN": 778.42, "RPBE": 778.29, "PBEsol": 778.35}}, "clean_face's_work_function_eV": {"r²SCAN": 5.01, "RPBE": 4.78, "PBEsol": 5.1}, "work_function_with_the_species_in_r²SCAN_eV": 5.19}, "lines": [{"line": "Si 2p3/2", "atom": "Si1", "which_is": "Si in Cl3Si, bonded to 3 Cl, and to 3 Co of the surface", "atoms_like_it_with_itself": 1, "bond_lengths_ang": {"Cl": [2.06, 2.16, 2.16], "surface Co": [2.18, 2.7, 2.71]}, "height_over_the_clean_face's_outermost_heavy_atom_ang": 2.0, "binding_energy_eV": {"r²SCAN": 101.33, "RPBE": 101.27, "PBEsol": 101.3}, "shifts": [{"from": "free SiCl4's Si bonded to 4 Cl", "eV": {"r²SCAN": -3.85, "RPBE": -3.86, "PBEsol": -3.58}, "initial-state_part_in_r²SCAN_eV": -0.96, "final-state_part_in_r²SCAN_eV": -2.89}], "in_r²SCAN": {"bader_charge_without_and_with_the_hole_e": [1.88, 1.12], "species'_gain_of_bader_electrons_with_the_hole": 1.09, "correction_for_the_hole's_images_already_included_eV": -0.01}}, {"line": "Cl 2p3/2", "atom": "Cl2", "which_is": "Cl, bonded to 3 Co of the surface", "atoms_like_it_with_itself": 1, "bond_lengths_ang": {"surface Co": [2.33, 2.34, 2.35]}, "height_over_the_clean_face's_outermost_heavy_atom_ang": 1.9, "binding_energy_eV": {"r²SCAN": 198.6, "RPBE": 198.65, "PBEsol": 198.68}, "shifts": [{"from": "free SiCl4's Cl bonded to Si", "eV": {"r²SCAN": -3.1, "RPBE": -3.18, "PBEsol": -2.91}, "initial-state_part_in_r²SCAN_eV": 0.16, "final-state_part_in_r²SCAN_eV": -3.26}], "in_r²SCAN": {"bader_charge_without_and_with_the_hole_e": [-0.54, -0.04], "species'_gain_of_bader_electrons_with_the_hole": 0.57, "correction_for_the_hole's_images_already_included_eV": -0.01}}, {"line": "Cl 2p3/2", "atom": "Cl3", "which_is": "Cl in Cl3Si, bonded to Si, and to Co of the surface", "atoms_like_it_with_itself": 2, "bond_lengths_ang": {"Si": [2.16], "surface Co": [2.52]}, "height_over_the_clean_face's_outermost_heavy_atom_ang": 2.6, "binding_energy_eV": {"r²SCAN": 198.93, "RPBE": 198.94, "PBEsol": 198.94}, "shifts": [{"from": "free SiCl4's Cl bonded to Si", "eV": {"r²SCAN": -2.77, "RPBE": -2.89, "PBEsol": -2.65}, "initial-state_part_in_r²SCAN_eV": 0.1, "final-state_part_in_r²SCAN_eV": -2.87}], "in_r²SCAN": {"bader_charge_without_and_with_the_hole_e": [-0.7, -0.08], "species'_gain_of_bader_electrons_with_the_hole": 0.65, "correction_for_the_hole's_images_already_included_eV": -0.03}}, {"line": "Cl 2p3/2", "atom": "Cl4", "which_is": "Cl in Cl3Si, bonded to Si", "atoms_like_it_with_itself": 1, "bond_lengths_ang": {"Si": [2.06]}, "height_over_the_clean_face's_outermost_heavy_atom_ang": 3.6, "binding_energy_eV": {"r²SCAN": 198.9, "RPBE": 198.91, "PBEsol": 198.89}, "shifts": [{"from": "free SiCl4's Cl bonded to Si", "eV": {"r²SCAN": -2.8, "RPBE": -2.92, "PBEsol": -2.7}, "initial-state_part_in_r²SCAN_eV": -0.49, "final-state_part_in_r²SCAN_eV": -2.31}], "in_r²SCAN": {"bader_charge_without_and_with_the_hole_e": [-0.73, -0.05], "species'_gain_of_bader_electrons_with_the_hole": 0.73, "correction_for_the_hole's_images_already_included_eV": -0.11}}, {"line": "Co 2p3/2", "atom": "Co5", "which_is": "surface Co bonded to 9 Co, and to Cl and Si of the species", "atoms_like_it_with_itself": 2, "bond_lengths_ang": {"Co": "2.43 to 2.52", "species Cl": [2.52], "species Si": [2.71]}, "height_over_the_clean_face's_outermost_heavy_atom_ang": 0.1, "doubt": "The atom has a moment, so its measured line is split by the hole's spin, and this is only about the mean of those parts.", "binding_energy_eV": {"r²SCAN": 778.28, "RPBE": 778.12, "PBEsol": 778.17}, "shifts": [{"from": "the substrate's own line", "eV": {"r²SCAN": -0.14, "RPBE": -0.18, "PBEsol": -0.18}, "initial-state_part_in_r²SCAN_eV": -0.18, "final-state_part_in_r²SCAN_eV": 0.04}], "in_r²SCAN": {"bader_charge_without_and_with_the_hole_e": [0.1, -0.01], "moment_without_and_with_the_hole_muB": [1.82, 0.52], "correction_for_the_hole's_images_already_included_eV": 0.0}}, {"line": "Co 2p3/2", "atom": "Co6", "which_is": "surface Co bonded to 9 Co, and to Si of the species", "atoms_like_it_with_itself": 1, "bond_lengths_ang": {"Co": "2.39 to 2.50", "species Si": [2.18]}, "height_over_the_clean_face's_outermost_heavy_atom_ang": 0.0, "doubt": "The atom has a moment, so its measured line is split by the hole's spin, and this is only about the mean of those parts.", "binding_energy_eV": {"r²SCAN": 778.44, "RPBE": 778.34, "PBEsol": 778.36}, "shifts": [{"from": "the substrate's own line", "eV": {"r²SCAN": 0.02, "RPBE": 0.04, "PBEsol": 0.01}, "initial-state_part_in_r²SCAN_eV": -0.17, "final-state_part_in_r²SCAN_eV": 0.19}], "in_r²SCAN": {"bader_charge_without_and_with_the_hole_e": [-0.3, -0.32], "moment_without_and_with_the_hole_muB": [1.42, 0.32], "correction_for_the_hole's_images_already_included_eV": 0.0}}, {"line": "Co 2p3/2", "atom": "Co7", "which_is": "surface Co bonded to 9 Co, and to Cl of the species", "atoms_like_it_with_itself": 3, "bond_lengths_ang": {"Co": "2.41 to 2.53", "species Cl": [2.34]}, "height_over_the_clean_face's_outermost_heavy_atom_ang": 0.0, "doubt": "The atom has a moment, so its measured line is split by the hole's spin, and this is only about the mean of those parts.", "binding_energy_eV": {"r²SCAN": 778.23, "RPBE": 778.06, "PBEsol": 778.12}, "shifts": [{"from": "the substrate's own line", "eV": {"r²SCAN": -0.18, "RPBE": -0.23, "PBEsol": -0.23}, "initial-state_part_in_r²SCAN_eV": -0.17, "final-state_part_in_r²SCAN_eV": -0.01}], "in_r²SCAN": {"bader_charge_without_and_with_the_hole_e": [0.14, 0.01], "moment_without_and_with_the_hole_muB": [1.86, 0.52], "correction_for_the_hole's_images_already_included_eV": 0.0}}], "agreement_of_the_functionals": {"shifts_whose_sign_they_agree_on": 6, "shifts_whose_sign_they_disagree_on": 0, "other_shifts_within_0.1_eV_of_zero_in_one_or_more": 1, "their_mean_span": "0.16 eV, or 9% of the shifts' mean size"}, "clean_face's_top_atoms'_binding_energies_in_r²SCAN_eV": ["Co bonded to 9 Co, 0.0 Å deep: 778.28", "Co bonded to 12 Co, 1.9 Å deep: 778.47"], "structure": {"about": "In Å, with z along the outward normal. The atoms with lines are numbered, and the rest of the species and the slab's nearest atoms follow.", "cell_ang": [[9.853, 0.0, 0.0], [-4.927, 8.533, 0.0], [0.0, 0.0, 20.0]], "atoms": ["Si1 0.00 0.00 0.00", "Cl2 -3.69 4.20 -0.15", "Cl3 -1.60 1.34 0.54", "Cl4 -0.03 -1.32 1.59", "Co5 1.27 1.39 -1.95", "Co6 0.00 -0.77 -2.05", "Co7 -2.42 3.52 -2.00", "Cl 1.64 1.30 0.55", "Co -4.96 3.50 -1.97", "Co -3.69 5.70 -1.96", "Co -1.23 -0.03 -3.96", "Co 0.01 -2.18 -3.97", "Co 1.24 -0.02 -3.96", "Co -2.45 2.10 -3.94", "Co -3.69 4.23 -3.92", "Co -1.24 4.23 -3.97", "Co 2.45 2.09 -3.95", "Co -1.25 1.39 -1.95", "Co 0.01 3.53 -2.07", "Co 3.71 1.38 -2.07", "Co -1.24 -2.87 -2.05", "Co 0.01 2.07 -3.93", "Co 2.47 3.53 -2.06", "Co 2.48 -0.76 -2.05", "Co -1.20 5.67 -2.06", "Co -2.46 -0.77 -2.04", "Co -3.70 1.36 -2.06", "Co 2.46 -2.18 -3.95", "Co -2.45 -2.17 -3.97", "Co 3.70 -0.04 -3.98", "Co 4.93 2.10 -3.96", "Co 1.23 4.23 -3.98"]}, "run_times": ["the ground state of a slab in VASP, in PBEsol and then RPBE and then r²SCAN (69 atoms): 4,206 s on 16 vCPUs (Intel Xeon).", "a core hole of a slab in VASP, in PBEsol and then RPBE and then r²SCAN, 7 runs (69 atoms): 3,763 to 5,645 s each on 16 vCPUs (AMD EPYC)."]}